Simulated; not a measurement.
{"formula": "TaRh6Be5", "space_group": "Immm", "property": "optical response and colour of a metal", "method": {"name": "r²SCAN", "program": "dft", "known_error": "In our tests on 21 metals, its reflectance near 633 nm missed the measured one by 4 percentage points in the median, but by 19 to 28 in copper, TiN and AuAl₂, and in an earlier test by 38 in VN."}, "notes": ["The spectrum is that of independent particles, without local fields or spin–orbit coupling. The free electrons' damping isn't calculated, but taken as 0.1 eV. The transitions between bands are smeared by 0.1 eV, and their lifetimes, which would smooth peaks and dips, are left out.", "A reflectance is a flat surface's at normal incidence, and the colour is that of its mirror reflection in daylight. They and ε are means over polarisations. The film is free-standing and has that mean ε, and the sunlight is AM1.5G. The sphere is far smaller than the wavelength, and a value for a range is a mean over photon energy. The dip is the lowest clear local minimum from 390 to 750 nm, and its place is only rough.", "The lowest plasmon is taken as the first energy at which ε₁ rises through zero with an ε₂ under 2, or under 5 if that zero is sharp. The strongest peak of energy loss can lie far higher. Over 8 eV ε₁ often grazes zero, so the plasmon can be many eV wide, and another zero could have counted. Its energy hasn't been tested against measurement."], "values": {"unscreened_plasma_energy_of_free_electrons_eV": 4.41, "least_unscreened_plasma_energy_over_polarisations_eV": 3.64, "polarisation_of_plasmon_and_onset": "along a", "lowest_plasmon_eV": 15.72, "interband_onset_eV": null, "reflectance_percent": {"450 nm": 47, "550 nm": 50, "633 nm": 51, "650 nm": 51}, "permittivity_at_633_nm": {"ε1": 3.6, "ε2": 20}, "dip_in_reflectance": {"wavelength_nm": 470, "reflectance_percent": 47}, "interband_ε2": {"0.5 eV": 94, "0.75 eV": 45, "1 eV": 25, "1.25 eV": 21, "1.5 eV": 20, "2 eV": 20, "3 eV": 17, "5 eV": 8.8}, "colour_CIELAB": {"L*": 76, "a*": 1, "b*": 2, "C*": 3}, "sunlight_absorbed_by_an_opaque_piece_percent": 44, "daylight_through_a_10_nm_film_percent": 25, "width_of_hyperbolic_range_eV": 0.0, "absorption_of_a_small_sphere_in_water_um2_per_um3": {"400 to 700 nm": 13, "700 to 1350 nm": 6.2}, "mean_interband_ε2_from_800_to_2500_nm": 36}, "structure": {"cell": {"a": 4.048, "b": 5.726, "c": 12.021}, "sites": [["Ta", "2a", 0, 0, 0], ["Rh", "4h", 0, 0.2311, 0.5], ["Rh", "8l", 0, 0.2593, 0.1717], ["Be", "2d", 0.5, 0, 0.5], ["Be", "4i", 0, 0, 0.3285], ["Be", "4j", 0.5, 0, 0.1609]], "relaxed_in": "r²SCAN", "starting_structure": "a calculated one from the Alexandria database"}, "ground_state": {"method": "r²SCAN", "program": "dft", "energy_above_hull_meV_per_atom": 0, "magnetic_order": "none"}, "notes_on_the_results": {"notes": ["The free electrons' plasma energy is 4.41 eV (5.3 along a, 4.1 along b and 3.6 along c). The plasmon is given for light polarised along a, where the crystal conducts best. That polarisation's ε₁ first rises through zero at 1.58 eV, but with an ε₂ of 17 that is too damped to count as a plasmon. The lowest zero that is sharp, or has little loss, is the plasmon at 15.72 eV.", "For light polarised along a, the ε₂ of the transitions between bands is already over 1 at 0.3 eV, the lowest energy that is looked at, so no onset is given. A clear window, in which it stays under 1 just above the plasmon, is looked for only where the plasmon lies under 5 eV.", "At 633 nm, depending on the polarisation, it reflects 51% along a, 49% along b and 53% along c, a contrast of 3 points by the unrounded values.", "The absorption of a small sphere of it in water has no strong, clear peak between 0.5 and 5 eV, but rises to 61 μm² per μm³ by 5 eV. The sphere's plasmon needs ε₁ near −3.5 and a small ε₂.", "From 3.64 eV to 4.13 eV, ε₁ is negative for one polarisation and positive for another, and that is the widest of several such stretches. But to count as hyperbolic it has to be larger in size than ε₂ in both, and no such range is 0.05 eV wide. Within that stretch it comes nearest at 3.79 eV, where ε is 0.52 + 15i along a, −1.2 + 18i along b and 1.1 + 17i along c."]}, "run_times": {"this_property": ["r²SCAN single point with independent-particle optics (12 atoms, 432 k-points, 145 bands, k·p interpolation between the k-points): 1.9 min on 4 vCPUs (Intel Xeon)."]}}